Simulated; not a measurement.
{"formula": "Cu6Zn2Si", "space_group": "C2/m", "property": "Bader charges", "method": {"name": "r²SCAN, with Bader's analysis of the density", "program": "our DFT code", "known_error": "In our tests on over 100 crystals, our DFT code's and VASP's mean charges of an element differed by 0.01 e in the median, and by about 0.3 e at most, in perchlorates, where our DFT code's match a calculation with all the electrons."}, "notes": ["A Bader charge is not an oxidation state: in a salt it's usually smaller, and in an alloy it also counts how the atoms share the space.", "Our own script averages the atoms' charges, and gives any maximum of the density on a bond between two like atoms of a non-metal or metalloid to those atoms.", "Electrons between the atoms, as in an electride, count as an atom's unless the density has a maximum there."], "structure": {"cell": {"a": 10.973, "b": 3.58, "c": 5.803, "beta": 108.99}, "sites": [["Cu", "4i", 0.2203, 0, 0.3296], ["Cu", "4i", 0.3394, 0, 0.9985], ["Cu", "4i", 0.4454, 0, 0.6669], ["Zn", "4i", 0.1182, 0, 0.6706], ["Si", "2a", 0, 0, 0]], "relaxed_in": "r²SCAN", "starting_structure": "a calculated one from the Alexandria database"}, "values": {"mean_charges_e": {"Cu": -0.07, "Zn": 0.23, "Si": -0.04}, "mean_basin_volumes_Å3": {"Cu": 11.8, "Zn": 11.7, "Si": 13.7}}, "ground_state": {"method": "r²SCAN", "program": "our DFT code", "energy_above_hull_meV_per_atom": 31, "magnetic_order": "none"}, "run_times": {"this_property": ["Our DFT code, r²SCAN single point with Bader charges (9 atoms, 972 k-points): 25 s on 16 vCPUs (AMD EPYC)."]}}